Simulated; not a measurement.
{"formula": "SrLa2Rh", "space_group": "R3m", "property": "relaxed structure and formation energy", "method": {"name": "r²SCAN", "program": "dft", "known_error": "On alloys and other crystals with few anions or none in our tests, it missed measured formation enthalpies by 0.05 eV per atom and volumes by 1.5% on average. Its competing phases and elements may have used any of our builds. Put on one zero, their energies agreed within 0.13 meV per atom in nine of ten, but about one magnetic run in fifty ended in another state."}, "notes": ["A learned potential took the relaxation's first steps, and DFT finished it. No distortion of lower symmetry was looked for, except any that an order of spins or orbitals brings, so the crystal may be unstable against one.", "The hull is built from a list of measured and predicted phases of these elements, in the same method. Most of those were relaxed by a learned potential and then loosely by DFT, which in a few left the potential's cell as it was.", "In our tests the cohesive energies of 22 transition metals missed by 0.4 eV per atom on average, and a compound carries its elements' errors in proportion.", "The states at the Fermi level are averaged over about 0.1 eV.", "A label such as La1 counts that element's sites, in the structure's order.", "The formation energy is relative to fcc Sr (ferromagnetic in r²SCAN, unlike the real metal; the moments lower that metal by about 8 meV per Sr atom), double hcp La and fcc Rh.", "Our list of phases has no other structure of this formula, so none was compared.", "r²SCAN can give a metal moments that are too large, or that the real one lacks, and can choose the wrong order."], "values": {"formation_energy_eV_per_atom": -0.449, "energy_above_hull_meV_per_atom": 13, "cohesive_energy_eV_per_atom": 4.22, "band_gap_eV": 0.0, "states_at_fermi_level_per_eV_per_atom": 0.56, "unenhanced_sommerfeld_coefficient_mJ_per_K2_per_mol_of_atoms": 1.32, "density_g_per_cm3": 4.96, "volume_Å3_per_atom": 39.17, "magnetic_order": "antiferromagnetic", "kind_of_order_is_decided_in_this_method": true, "net_moment_μB_per_formula_unit": 0.0, "dimensions_of_bonding": 3, "is_polar": true, "nearest_neighbours_Å": {"La–Rh": 2.86, "Sr–Sr": 4.21}, "neighbours": {"Sr": "6 Sr at 4.21 Å and 6 La (3 at 4.28 and 3 at 4.37 Å)", "La1": "3 Rh at 2.86 Å, 9 La (3 at 3.90 and 6 at 4.21 Å) and 3 Sr at 4.28 Å", "La2": "3 Rh at 2.88 Å, 9 La (3 at 3.90 and 6 at 4.21 Å) and 3 Sr at 4.37 Å", "Rh": "6 La (3 at 2.86 and 3 at 2.88 Å) [octahedron, angles 86 to 95°]"}, "lowest_mixture_of_other_formulas": [{"formula": "La7Rh3", "space_group": "P6_3mc", "share_of_atoms": 0.417, "formation_energy_eV_per_atom": -0.572, "structure_is_from": "the Materials Project"}, {"formula": "La5Rh3", "space_group": "P-1", "share_of_atoms": 0.333, "formation_energy_eV_per_atom": -0.67, "structure_is_from": "Alexandria"}, {"formula": "Sr", "share_of_atoms": 0.25}], "energy_above_that_mixture_meV_per_atom": 13}, "structure": {"cell": {"a": 4.208, "c": 30.643}, "sites": [["Sr", "3a", 0, 0, 0], ["La", "3a", 0, 0, 0.2184], ["La", "3a", 0, 0, 0.452], ["Rh", "3a", 0, 0, 0.8359]], "relaxed_in": "r²SCAN", "before_relaxation": {"source": "a calculated one from the Alexandria database", "space_group": "R3m", "cell": {"a": 4.222, "c": 30.027}, "sites": [["Sr", "3a", 0, 0, 0], ["La", "3a", 0, 0, 0.2191], ["La", "3a", 0, 0, 0.4508], ["Rh", "3a", 0, 0, 0.8353]]}}, "notes_on_the_results": {"notes": ["The relaxed crystal is itself among the listed phases, one from Alexandria."]}, "run_times": {"relaxation_and_ground_state": ["The learned potential PET-MAD, first guess at the structure, which DFT may not use (4 atoms): 12 s on 4 vCPUs (AMD EPYC).", "r²SCAN single point, 8 runs: from 11 s (4 atoms, 338 k-points, light settings) to 1.8 min (4 atoms, 338 k-points, spin-polarised, light settings) on 4 vCPUs (AMD EPYC), summing to 6.7 min.", "r²SCAN single point (8 atoms, 196 k-points, spin-polarised, light settings): 38 s on 16 vCPUs (AMD EPYC).", "r²SCAN relaxation, 4 runs (spin-polarised): from 29 s (4 atoms, 338 k-points, 6 steps) to 2.6 min (8 atoms, 968 k-points, 5 steps) on 16 vCPUs (AMD EPYC), summing to 6.5 min.", "r²SCAN single point with band energies (8 atoms, 968 k-points, bands at 111 k-points, spin-polarised): 2.3 min on 16 vCPUs (AMD EPYC).", "Together these used 3.0 vCPU-hours."]}}